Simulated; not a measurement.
{"material": "amorphous Si₁₄Sb₇Te₇₉", "family": "chalcogenide glasses", "design": {"Ge": 0, "As": 0, "Sb": 7, "Si": 14, "Ga": 0, "chalcogens": {"Te": 100}}, "nominal_atomic_percent": {"Si": 14, "Sb": 7, "Te": 79.0}, "method": "A learned potential (a NEP fitted to r²SCAN-D3) cooled 16 melts of about 400 atoms from 1400 K at 0.5 K/ps in LAMMPS. The melts were cooled under 0.1 GPa, which was then released. The densities and neighbours are the potential's, at 300 K, over the 16 that stayed amorphous. The mean coordination counts an atom's neighbours, which lie within 1.18 times the sum of the covalent radii. The neighbours are counted in the same way. The rest are means over small cells, which the potential quenched faster. r²SCAN-D3 in the DFT code relaxed the atoms without spin, in a cell whose volume the potential had set, and HSE06 was run on the result. A gap lies between a cell's highest filled and lowest empty levels at Γ. The gap without tail states leaves about four orbitals per hundred atoms out of each band. The formation energy is from the elements' crystals, with no correction. The quench is many orders of magnitude faster than any real melt's, and the glass has no hydrogen or pores, so a deposited film may be denser or lighter. This composition may crystallise or unmix when it is really melted. In tests r²SCAN-D3 lowered the potential's resting cells by 20 to 75 meV/atom, so the potential's structures are approximate. No glass with Sb and without Ge was compared with measurements. In such selenides this potential has given Sb four Se at 2.72 Å, where measured Ge–Ga–Sb–Se glasses have three at 2.58 Å, so this network may be its artefact.", "check_against_measurements": {"summary": "This method's density was compared with 44 bulk chalcogenide glasses. It was 5% low on average and 12% low at worst, and a change between any two was off by 4.4% (root mean square). Between like glasses of one series it did no better than keeping the volume of an atom constant. The error follows the composition, for a reason that is unchecked. Ge–As–Se glasses with at most 25% Ge and at least 60% Se were 6 to 10% too light and GeS₂ 12%, while selenides with 33 to 40% Ge were within 2%, glasses with Ga within about 3%, and tellurides 0 to 5% too light. The number density is the same quantity over the known mean mass, so it has the same errors. No deposited film was compared, and nor was any gap, formation energy or coordination number.", "properties": {"density": {"bar": "met", "least_change_taken_as_resolved": "13%"}, "number density": {"bar": "met", "least_change_taken_as_resolved": "13%"}}}, "density_g_per_cm3": {"mean": 5.216, "standard_error": 0.007}, "atoms_per_nm3": {"mean": 27.735, "standard_error": 0.035}, "mean_coordination": {"mean": 2.582, "standard_error": 0.008}, "formation_energy_ev_per_atom": {"mean": 0.048, "standard_error": 0.002}, "r2scan_gap_ev": {"mean": 0.547, "standard_error": 0.08}, "r2scan_gap_without_tail_states_ev": {"mean": 1.059, "standard_error": 0.031}, "hse06_gap_ev": {"mean": 0.787, "standard_error": 0.112}, "hse06_gap_without_tail_states_ev": {"mean": 1.403, "standard_error": 0.04}, "each_glass_density_g_per_cm3": [5.213, 5.213, 5.231, 5.238, 5.216, 5.263, 5.202, 5.204, 5.193, 5.213, 5.21, 5.257, 5.155, 5.245, 5.205, 5.201], "neighbours": {"Sb": {"Sb": {"number": 0.018, "distance_angstrom": 3.053}, "Si": {"number": 0.02, "distance_angstrom": 2.655}, "Te": {"number": 3.603, "distance_angstrom": 2.945}}, "Si": {"Sb": {"number": 0.01, "distance_angstrom": 2.655}, "Si": {"number": 0.172, "distance_angstrom": 2.357}, "Te": {"number": 3.818, "distance_angstrom": 2.541}}, "Te": {"Sb": {"number": 0.319, "distance_angstrom": 2.945}, "Si": {"number": 0.677, "distance_angstrom": 2.541}, "Te": {"number": 1.241, "distance_angstrom": 2.9}}}, "small_cells": {"asked": 6, "relaxed": 6, "with_hse06": 6, "whose_relaxation_ended_early": 0, "with_crystalline_order": 0}, "run_times": ["a learned potential's quench at 0.5 K/ps in LAMMPS, 4 melts to a run, 4 runs (400 atoms): 3,689 to 4,272 s each on 4 vCPUs (Intel Xeon).", "a learned potential's quench of 6 small cells in LAMMPS (80 atoms): 192 s on 4 vCPUs (AMD EPYC).", "r²SCAN-D3 relaxation, 6 runs (79 to 81 atoms): 160 to 524 s each on 16 vCPUs (AMD EPYC).", "r²SCAN-D3 single point, 6 runs (79 to 81 atoms): 9 to 28 s each on 16 vCPUs (AMD EPYC, Intel Xeon).", "HSE06 single point, 6 runs (79 to 81 atoms): 25 to 77 s each on 16 vCPUs (AMD EPYC)."]}